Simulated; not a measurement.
{"formula": "RbLi2SbI6", "space_group": "R-3", "property": "orbital make-up of the electronic states", "method": {"name": "r²SCAN+rVV10, with Löwdin's projections of the states", "program": "our DFT code", "known_error": "In our tests on 61 crystals, our DFT code and VASP agreed within 0.05 eV on a centre and 1 point on a share nine times in ten, but another choice of orbitals often changes a share by 10 to 60% of itself, and typically moves a centre by 0.1 eV, or by 0.3 for an early metal's d and 0.7 for a metal's p."}, "notes": ["Our DFT code projects the states on free atoms' orbitals, made orthogonal by Löwdin's method, and our own script averages over energy, so counts and shares are approximate.", "A shell's centre is the mean energy of the middle 80% of its filled states, over all its element's atoms, and its marks are the means around their 10% and 90% points. Its count includes its share of the bonds, so a formally empty shell has one too.", "Energies are from the valence-band top, and states are counted down to −17 eV. A shell may have gaps between its marks, so its centre is a mean and needn't be a level. Weight in a distant band can pull a mark far out, and the centre too.", "The shares of the highest filled and the lowest empty state are means over any states that are degenerate with them. Those within 0.3 eV can differ, since a flatter band nearby can outweigh that state.", "The rest of the states lies in shells that aren't named, such as most elements' outer s, or in no orbital, as between the atoms. Most metals' empty p shells aren't projected on, so their neighbours' counts and shares take in part of that weight.", "These states are calculated without spin–orbit coupling, which would split I 5p, Rb 4p and Sb 5p.", "The remaining notes are on the crystal's structure and ground state.", "The gap of a halide in r²SCAN+rVV10 is typically 25 to 35% too narrow, by our tests.", "With spin–orbit coupling a gap in r²SCAN+rVV10 is usually too narrow, so it needn't be nearer the real one than the gap without."], "values": {"filled_shells": {"Rb 4p": {"electrons_per_atom": 6.0, "centre_eV": -10.34, "lower_mark_eV": -10.4, "upper_mark_eV": -10.3}, "Sb 5s": {"electrons_per_atom": 2.0, "centre_eV": -7.9, "lower_mark_eV": -12.0, "upper_mark_eV": -0.3}, "Sb 5p": {"electrons_per_atom": 2.4, "centre_eV": null, "lower_mark_eV": null, "upper_mark_eV": -2.6}, "I 5p": {"electrons_per_atom": 5.5, "centre_eV": -1.49, "lower_mark_eV": -3.1, "upper_mark_eV": -0.5}}, "shares_within_0.3_eV_of_the_valence_band_top_percent": {"I 5p": 84, "Sb 5s": 15, "the rest": 1}, "shares_within_0.3_eV_of_the_conduction_band_bottom_percent": {"Sb 5p": 54, "I 5p": 34, "the rest": 12}, "shares_of_the_highest_filled_state_percent": {"I 5p": 85, "Sb 5s": 14, "the rest": 1}, "shares_of_the_lowest_empty_state_percent": {"Sb 5p": 55, "I 5p": 32, "the rest": 13}}, "structure": {"cell": {"a": 7.439, "c": 25.842}, "sites": [["Rb", "3a", 0, 0, 0], ["Li", "6c", 0, 0, 0.1669], ["Sb", "3b", 0, 0, 0.5], ["I", "18f", -0.002, 0.3252, 0.7673]], "relaxed_in": "r²SCAN+rVV10", "starting_structure": "a calculated one from the Alexandria database"}, "ground_state": {"method": "r²SCAN+rVV10", "program": "our DFT code", "energy_above_hull_meV_per_atom": 33, "magnetic_order": "none"}, "notes_on_the_results": {"notes": ["Part of Sb 5p lies far down, among the s bands, which pull its lower mark down to −9.8 eV, and can pull its centre too, which comes out at −3.76 eV, so neither is given as a value.", "The highest energy at which Rb 4p holds most of the states is −10.28 eV, and the next band begins 1.80 eV above that."]}, "run_times": {"this_property": ["Our DFT code, r²SCAN+rVV10 single point with density of states (10 atoms, 4×4×4 k-mesh, 9×9×9 k-mesh for the density of states): 38 s on 16 vCPUs (Intel Xeon)."]}}